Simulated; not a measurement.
{"fragment": "SiH3N(CH3)2", "formula": "SiC2H9N", "covered_by": "F*, 18 in the cell, or 14.5 a nm²", "face": "tetragonal MoSi₂(112)", "about": "Part of a network of reactions for the thermal atomic layer deposition of MoSi2 on itself. The slab was cut from the crystal at rev-vdW-DF2's lattice (a = 3.215, c = 7.867 Å), and is 8.3 Å thick, with its lowest 57% of atoms held and Si outermost. In rev-vdW-DF2 it had the lowest surface energy of 19 endings of 9 low-index faces that aren't polar, each in its smallest cell, at chemical potentials midway between those of the film's equilibria with its two neighbouring solids. In rev-vdW-DF2's tests of this slab with Cl, CO and an adatom, a finer k-mesh than the energies' moved an energy of adsorption by up to 0.02 eV (1.8%), a wider cell (where the site was the same) by 0.03 eV (2.3%), and more held layers by 0.09 eV (7.4%), where the percentages are of those energies' mean size. Its outer atoms shift off their symmetric places, in patterns that lie within 0.02 eV a cell of one another. The film is taken to be this form of the crystal, though it may grow in another, or be amorphous.", "method": "Plane-wave PAW DFT in our DFT code. rev-vdW-DF2 made the structures and vibrations, from starts that learned potentials proposed, and r²SCAN+rVV10, optB88-vdW and RPBE are single points on those structures. optB88-vdW is close kin to rev-vdW-DF2, so their agreement shows little. RPBE has no dispersion, so it binds large fragments too weakly, to the slab and to each other. A star marks what is adsorbed. Energies are electronic, with no zero-point energy unless they say so. PET-MAD ran with D3 dispersion. The slab is Mo24Si60, with its lowest 48 atoms held, in a cell of 1.24 nm² by 27.5 Å, with a dipole correction. Its k-mesh is 2×2 shifted for structures and 3×3 for energies, which are extrapolated from a Gaussian smearing of 0.2 eV. Each energy had a search for lower electronic states. rev-vdW-DF2's also tested for a magnet, and the other methods have spin only where it found one. In a bond or a structure the slab's atoms are marked (s) and the layer's (l), and z is from the slab's highest atom under the layer alone. Atoms count as bonded within 1.22 times the sum of their covalent radii plus 0.1 Å, and hollows of different stacking aren't told apart. Wavenumbers are with the slab held still, so by the reduced mass the stretch of a bond to one of its atoms is too low, by up to about half where that atom is much the lighter. The layer is held still too, so the stretch of a heavy atom's bond to one of its light atoms can be several times too low. The layer's copies are spectators, and whatever the equation names is added to them. Every structure has that same count, which stay whole on the slab but are arranged anew, and its energy is taken against the layer alone, as its own search arranged it, which needn't be the lowest way. What is added can squeeze the spectators into the rest of a small cell, which can cost more than on a wide face at this coverage. Only a metal atom that is added, bare or in a complex, may bond to spectators, and not if one of its ligands is their like. Any other bond to one counts as another species, and so as another step. Whether such a layer would form, or last at a process's temperature, isn't tested here.", "the_layer_alone_in_rev-vdW-DF2": {"copies_by_their_bonds": {"F to 1 Si": 13, "F to 1 Mo and 1 Si": 3, "F to 2 Si": 2}, "it_rebuilds_the_face": "It moves atoms of the slab by up to about 1.5 Å."}, "known_errors": ["Against 9 binding energies of H, O and small molecules on Ru, Rh and Ir, derived from measurements, the mean absolute error was 0.33 eV (29% of the mean size) in rev-vdW-DF2, 0.49 (43%) in r²SCAN+rVV10, 0.33 (29%) in optB88-vdW and 0.29 (25%) in RPBE. In rev-vdW-DF2, all of them were too strong. RPBE's error is mostly that of NH₃ and two alkanes, which it binds too weakly or not at all. In rev-vdW-DF2, 7 differences between them of over 0.2 eV (0.61 on average) were 25% off, and 100% had the right sign. So rev-vdW-DF2 missed our pass mark (0.2 eV and 25%, with differences under 50% off and 85% right in sign). Trends between faces are barely tested. No measured case had a halogen, a precursor or a large ligand, or was on Mo or a compound.", "That check is of clean faces. Among spectators only two values were checked, water's binding among O on Ru and CO's barrier to burning among O on Rh (with 0.44 of a layer, against the measured 0.5), and the mean absolute error was 0.18 eV (20% of the mean size) in rev-vdW-DF2, 0.33 (37%) in r²SCAN+rVV10, 0.18 (21%) in optB88-vdW and 0.27 (30%) in RPBE. These are too few for a pass.", "A lower arrangement may exist. A fragment that is no step's reactant has seldom had such a start.", "Of 161 random states and tops on covered faces, a search twice as long from another seed found one lower by over 0.1 eV for 29 (18%), by 1.12 eV at most, and only a higher one for 25. It found one for 1 of the 2 that had none.", "In 14 random cases with no spin in the narrower cells, VASP's r²SCAN+rVV10 gave the saddles' heights over their two ends within 0.008 eV of this program's on average (1.0% of their mean size), and 0.04 eV at worst."], "search": "The learned potential PET-MAD relaxed 112 starts, and then 64 changes to the lowest. The starts brought the free molecule down onto the layer or into a hole in it, or took its poses from the clean face, so a lower form may lie behind a barrier. Some were set aside, as one of the slab's atoms left its site (20 starts); a spectator rose out of contact with the slab (1 start). Another learned potential relaxed the lowest again. DFT relaxed 5 of the proposed structures.", "reaction": "SiH3N(CH3)2(g) → SiH3N(CH3)2*", "its_energy_eV": {"covered": {"rev-vdW-DF2": -0.76, "r²SCAN+rVV10": -0.8, "optB88-vdW": -0.94, "RPBE": 0.28, "range": "1.22 eV, 176% of their mean size (0.18 eV without RPBE)", "signs": "differ, but only by RPBE's"}, "clean": {"rev-vdW-DF2": -1.28, "r²SCAN+rVV10": -1.38, "optB88-vdW": -1.3, "RPBE": -0.22}}, "rise_from_the_clean_face_eV": {"rev-vdW-DF2": 0.52, "r²SCAN+rVV10": 0.57, "optB88-vdW": 0.37, "RPBE": 0.5, "range": "0.20 eV, 41% of their mean size (0.20 eV without RPBE)", "signs": "agree"}, "in_rev-vdW-DF2": {"bonded": "H to 1 Si", "bonded_on_the_clean_face": "N to 1 Si", "bonds_to_the_slab_Å": {"H13–Si(s)": [1.79]}, "own_bonds_Å": {"C1–N5": 1.46, "N5–C6": 1.46, "N5–Si10": 1.69, "Si10–H11": 1.48, "Si10–H12": 1.48, "Si10–H13": 1.67}, "bader_charge_e": 0.26, "bader_charges_e": {"C1": 0.34, "N5": -1.45, "C6": 0.34, "Si10": 2.68}, "work_function_eV": {"the_layer_alone": 6.87, "with_it": 5.64}, "wavenumbers_cm-1": "50 75 103 107 126 164 196 216 299 311 367 445 675 724 745 785 902 986 1024 1049 1081 1129 1162 1279 1362 1404 1423 1432 1437 1452 1477 2211 2253 2918 2920 2968 2998 3036 3037", "to_the_nearest_spectators_Å": ["H3–F(l) 2.25", "Si10–F(l) 2.79", "H9–F(l) 2.88"], "structure_Å": "C1 0.00 0.00 3.80; H2 -0.95 0.51 3.58; H3 -0.08 -1.04 3.46; H4 0.15 0.00 4.90; N5 1.12 0.69 3.15; C6 2.40 0.01 3.28; H7 2.64 -0.16 4.34; H8 2.38 -0.97 2.77; H9 3.20 0.61 2.82; Si10 0.92 2.16 2.33; H11 -0.44 2.66 2.61; H12 2.10 3.03 2.51; H13 0.94 2.05 0.67; Si(s) 1.37 2.63 -0.97; F(l) 0.33 -1.86 1.41; F(l) 0.33 4.73 1.42; F(l) 4.49 -0.72 0.61"}, "notes_on_the_results": {"doubts": ["SiH3N(CH3)2*, with the layer, moves an atom of the slab by about 1.48 Å, so it doesn't simply lie on the face as that was cut."]}, "run_times": ["a search for a fragment's layers with the learned potential PET-MAD (113 atoms): 2,383 s on 16 vCPUs (AMD EPYC).", "anneals by molecular dynamics, and relaxations with a learned potential, and not DFT (102 atoms): 85 s on one shared H100.", "relaxations with a learned potential, and not DFT, 2 runs (102 to 115 atoms): 2 to 3 s each on one shared H100.", "rev-vdW-DF2 relaxation of a slab in our DFT code, 10 runs (102 to 115 atoms): 80 to 657 s each on 16 vCPUs (AMD EPYC, Intel Xeon).", "rev-vdW-DF2 single point on a slab in our DFT code, with a search for lower electronic states, 4 runs (102 to 115 atoms): 32 to 291 s each on 16 vCPUs (AMD EPYC, Intel Xeon).", "a search for a fragment's poses with the learned potential PET-MAD (97 atoms): 1,043 s on 16 vCPUs (AMD EPYC).", "a search for a fragment's poses among spectators with the learned potential PET-MAD (115 atoms): 1,693 s on 16 vCPUs (Intel Xeon).", "r²SCAN+rVV10 single point on a slab in our DFT code, with a search for lower electronic states, 2 runs (102 to 115 atoms): 137 to 181 s each on 16 vCPUs (AMD EPYC).", "optB88-vdW single point on a slab in our DFT code, with a search for lower electronic states, 2 runs (102 to 115 atoms): 41 to 64 s each on 16 vCPUs (AMD EPYC, Intel Xeon).", "RPBE single point on a slab in our DFT code, with a search for lower electronic states, 2 runs (102 to 115 atoms): 32 to 34 s each on 16 vCPUs (AMD EPYC).", "rev-vdW-DF2 force constants of an adsorbate by finite differences in our DFT code, 3 runs (115 atoms): 350 to 1,063 s each on 16 vCPUs (AMD EPYC, Intel Xeon)."]}